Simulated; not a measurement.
{"formula": "TiRhPt3", "space_group": "C2/m", "property": "electric field gradients and quadrupole couplings", "method": {"name": "r²SCAN", "program": "dft", "known_error": "These runs use's own PAW data, which differ from the ground state's."}, "notes": ["The gradients are for atoms at rest. Vzz is the tensor's principal value of largest size. A coupling is the size of eQVzz/h, for the isotope's tabulated quadrupole moment Q (Stone, IAEA, INDC(NDS)-0833, 2021). A site's number counts its element's sites in the structure's order.", "Spin–orbit coupling is left out, which can move the gradients at and beside Pt. In our tests it moved some heavy elements' by next to nothing, and Bi's in Bi₂Se₃ by over half."], "caution": "Some of these results are doubtful; see the notes after them.", "values": {"sites": {"Ti": {"Vzz_1e21_V_per_m2": -1.06, "asymmetry": 0.95, "isotope": "49Ti", "quadrupole_coupling_size_MHz": 6.32, "highest_NQR_line_MHz": 1.22}, "Rh": {"Vzz_1e21_V_per_m2": -3.46, "asymmetry": 0.35}, "Pt1": {"Vzz_1e21_V_per_m2": 8.63, "asymmetry": 0.37, "Vzz_axis": "along c (towards a neighbouring Ti)"}, "Pt2": {"Vzz_1e21_V_per_m2": 3.81, "asymmetry": 0.79, "Vzz_axis": "at 28° to its shortest bond (to Ti)"}, "Pt3": {"Vzz_1e21_V_per_m2": -6.23, "asymmetry": 0.59, "Vzz_axis": "along c (towards a neighbouring Pt)"}}}, "structure": {"cell": {"a": 14.25, "b": 3.849, "c": 5.545, "beta": 101.93}, "sites": [["Ti", "4i", 0.1074, 0, 0.0607], ["Rh", "4i", 0.3058, 0, 0.6603], ["Pt", "4i", 0.1049, 0, 0.5528], ["Pt", "4i", 0.2993, 0, 0.1513], ["Pt", "4i", 0.4991, 0, 0.755]], "relaxed_in": "r²SCAN", "starting_structure": "a calculated one from the Alexandria database"}, "ground_state": {"method": "r²SCAN", "program": "dft", "energy_above_hull_meV_per_atom": 75, "magnetic_order": "none"}, "notes_on_the_results": {"notes": ["By Löwdin's projections in the DFT code, Pt1's d orbitals hold 8.95 electrons, and dxy + dx²−y² − (dxz + dyz)/2 − dz² is 0.00, with z along the axis of Vzz; Pt2's d orbitals hold 8.91 electrons, and dxy + dx²−y² − (dxz + dyz)/2 − dz² is −0.04, with z along the axis of Vzz; Pt3's d orbitals hold 8.94 electrons, and dxy + dx²−y² − (dxz + dyz)/2 − dz² is +0.01, with z along the axis of Vzz. These counts move charge from anions to cations, so they compare only between sites with like neighbours, and to about 0.03 electron. A positive imbalance makes Vzz more positive, but uneven p orbitals, which aren't counted, often outweigh it.", "The gradient at Pt1, Pt2 and Pt3 is what is left of large parts that cancel.", "At Ti and Rh, a coarser mesh of k-points may change the gradient by up to a quarter, or by 0.04 × 10²¹ V/m² where it is small.", "We haven't compared a gradient at Pt1, Pt2 and Pt3 with measurement, so the known error doesn't cover it.", "Where the asymmetry is near 1, Vzz's sign and axis say little."]}, "run_times": {"this_property": ["r²SCAN single point with electric field gradients (10 atoms, 3,000 k-points): 36 s on 16 vCPUs (Intel Xeon).", "r²SCAN single point with electric field gradients on a coarser k-mesh as a check (10 atoms, 1,440 k-points): 36 s on 16 vCPUs (Intel Xeon).", "r²SCAN single point (10 atoms, 648 k-points): 16 s on 16 vCPUs (AMD EPYC).", "Together these used 23 vCPU-minutes."]}}